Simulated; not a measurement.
{"formula": "BaCrF6", "space_group": "C2/m", "property": "surface energy and band edges", "of": {"face": "(0 1 0)", "termination": "2 F, with BaCrF2 at 1.26 Å beneath it as cut"}, "method": {"name": "r²SCAN+U (U = 1 eV on Cr) on a slab", "program": "dft"}, "notes": ["The cut breaks 13.4 Ba–F (2.81 Å) bonds per nm², for the two new faces together.", "In the slab, the orbitals that have a U started from the crystal's own filling. The free atoms were slightly shaken. The outer ions' other fillings weren't searched, and one may lie lower.", "The slab is bare and stoichiometric. A learned potential (PET-OMat) chose its cut and starting positions, from which r²SCAN+U relaxed it.", "The remaining notes are on the crystal's structure and ground state.", "In our tests on five chlorides and bromides, the gap in r²SCAN with a U was up to 1.5 eV too narrow. We have tested no fluoride, whose gap may be several eV too narrow.", "r²SCAN+U can choose the wrong magnetic order, or give one to a crystal that really has none.", "With a U, an order of the d orbitals can distort a crystal far more than it really does."], "caution": "Some of these results are doubtful; see the notes after them.", "structure": {"cell": {"a": 6.433, "b": 7.43, "c": 4.774, "beta": 102.79}, "sites": [["Ba", "2a", 0, 0, 0], ["Cr", "2d", 0, 0.5, 0.5], ["F", "4i", 0.2289, 0, 0.577], ["F", "8j", 0.0949, 0.3299, 0.7697]], "relaxed_in": "r²SCAN+U (U = 1 eV on Cr)", "starting_structure": "a measured one from the Crystallography Open Database", "slab": {"atoms": 24, "thickness_A": 11.1, "surface_cell": {"a": 4.77, "b": 6.43, "gamma": 77.2}}}, "values": {"surface_energy_J_per_m2": null, "ionisation_energy_eV": null, "electron_affinity_eV": null}, "ground_state": {"method": "r²SCAN+U", "program": "dft", "energy_above_hull_meV_per_atom": 0, "magnetic_order": "ferromagnetic", "kind_of_order_is_decided_in_this_method": false}, "notes_on_the_results": {"notes": ["The slab, or the cell that it's set against, may not have kept the crystal's state of spins and orbitals. So its figures are unreliable, and none is given as a value.", "The remaining notes are on the crystal's structure and ground state.", "The crystal's relaxation began in space group R-3m with 8 atoms in the primitive cell, and didn't keep that symmetry.", "Learned potentials relaxed some other structures of this formula and put them higher, and DFT didn't calculate them, so one may still be lower.", "The magnetic order is undecided, since the lowest states are too close to rank with confidence.", "The gap depends on the order: in r²SCAN+U and on the same k-points, another state, with opposed spins and no net moment, has a gap that is 0.10 eV wider."], "on_the_method": {"known_error": "None applies, since it gives no value."}}, "run_times": {"this_property": ["The learned potential PET-OMat, first guess at the structure, which DFT may not use (8 atoms): 12 s on 4 vCPUs (AMD EPYC).", "The learned potential PET-OMat, screening and relaxations of candidate slabs, 3 runs (at most 96 atoms): from 43 s (1 face) to 4.8 min (15 faces) on 16 vCPUs, summing to 7.1 min.", "r²SCAN+U relaxation in a fixed cell, 8 runs (spin-polarised): from 20 s (8 atoms, 140 k-points, 6 steps) to 3.2 min (40 atoms, 20 k-points, cell with vacuum, 8 steps) on 16 vCPUs (AMD EPYC), summing to 12 min.", "r²SCAN+U single point, 5 runs (8 atoms, spin-polarised): from 15 s (140 k-points) to 36 s (300 k-points) on 4 vCPUs (AMD EPYC), summing to 1.9 min.", "r²SCAN+U single point, 6 runs (spin-polarised): from 15 s (8 atoms, 340 k-points) to 2.4 min (40 atoms, 30 k-points, cell with vacuum) on 16 vCPUs (AMD EPYC), summing to 6.7 min.", "r²SCAN+U single point with band energies (40 atoms, 30 k-points, bands at 29 k-points, spin-polarised, cell with vacuum): 3.3 min on 16 vCPUs (AMD EPYC).", "r²SCAN+U single point with band energies (8 atoms, 75 k-points, bands at 1 k-point, spin-polarised): 11 s on 4 vCPUs (AMD EPYC).", "HSE06 single point with band energies (8 atoms, 75 k-points, bands at 3 k-points, spin-polarised): 36 s on 16 vCPUs (AMD EPYC).", "HSE06 single point (24 atoms, 12 k-points, spin-polarised, cell with vacuum): 63 min on 16 vCPUs (AMD EPYC).", "Together these used 25 vCPU-hours.", "These runs were for 3 cuts of its faces together."]}}